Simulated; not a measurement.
{"formula": "Ca2LaAg4", "space_group": "Immm", "property": "relaxed structure and formation energy", "method": {"name": "r²SCAN", "program": "dft", "known_error": "On alloys and other crystals with few anions or none in our tests, it missed measured formation enthalpies by 0.05 eV per atom and volumes by 1.5% on average. Its competing phases and elements may have used any of our builds. Put on one zero, their energies agreed within 0.13 meV per atom in nine of ten, but about one magnetic run in fifty ended in another state."}, "notes": ["A learned potential took the relaxation's first steps, and DFT finished it. No distortion of lower symmetry was looked for, except any that an order of spins or orbitals brings, so the crystal may be unstable against one.", "The hull is built from a list of measured and predicted phases of these elements, in the same method. Most of those were relaxed by a learned potential and then loosely by DFT, which in a few left the potential's cell as it was.", "In our tests the cohesive energies of 22 transition metals missed by 0.4 eV per atom on average, and a compound carries its elements' errors in proportion.", "The states at the Fermi level are averaged over about 0.1 eV.", "A label such as Ag1 counts that element's sites, in the structure's order.", "The formation energy is relative to fcc Ca, double hcp La and fcc Ag.", "Our list of phases has no other structure of this formula, so none was compared."], "structure": {"cell": {"a": 3.937, "b": 4.653, "c": 19.947}, "sites": [["Ca", "4i", 0, 0, 0.3113], ["La", "2b", 0, 0.5, 0.5], ["Ag", "4i", 0, 0, 0.1456], ["Ag", "4j", 0.5, 0, 0.4317]], "relaxed_in": "r²SCAN", "before_relaxation": {"source": "a calculated one from the Alexandria database", "space_group": "Immm", "cell": {"a": 3.865, "b": 4.791, "c": 19.922}, "sites": [["Ca", "4i", 0, 0, 0.3102], ["La", "2b", 0, 0.5, 0.5], ["Ag", "4i", 0, 0, 0.1456], ["Ag", "4j", 0.5, 0, 0.4312]]}}, "values": {"formation_energy_eV_per_atom": -0.279, "energy_above_hull_meV_per_atom": 26, "cohesive_energy_eV_per_atom": 3.08, "band_gap_eV": 0.0, "states_at_fermi_level_per_eV_per_atom": 0.59, "unenhanced_sommerfeld_coefficient_mJ_per_K2_per_mol_of_atoms": 1.39, "density_g_per_cm3": 5.91, "volume_Å3_per_atom": 26.1, "magnetic_order": "none", "dimensions_of_bonding": 3, "is_polar": false, "nearest_neighbours_Å": {"Ag–Ag": 2.73, "Ca–Ag": 3.1, "La–Ag": 3.34}, "neighbours": {"Ca": "7 Ag (2 at 3.10, 4 at 3.17 and 1 at 3.31 Å) and 6 Ca (4 at 3.91 and 2 at 3.94 Å)", "La": "12 Ag (8 at 3.34 and 4 at 3.51 Å) and 2 La at 3.94 Å", "Ag1": "2 Ag at 2.79 Å (113° apart), 5 Ca (4 at 3.17 and 1 at 3.31 Å) and 2 La at 3.51 Å", "Ag2": "3 Ag (1 at 2.73 and 2 at 2.79 Å), 2 Ca at 3.10 Å and 4 La at 3.34 Å"}, "lowest_mixture_of_other_formulas": [{"formula": "CaAg", "space_group": "Pnma", "share_of_atoms": 0.571, "formation_energy_eV_per_atom": -0.308, "structure_is_by_analogy": true}, {"formula": "LaAg2", "space_group": "Imma", "share_of_atoms": 0.429, "formation_energy_eV_per_atom": -0.3, "structure_is_from": "the Materials Project"}], "energy_above_that_mixture_meV_per_atom": 26}, "notes_on_the_results": {"notes": ["The CaAg in the mixture lies 2 meV per atom below a measured form, which is in space group Cmcm (COD 1509163).", "No lower state came from starting with parallel or opposed spins."]}, "run_times": {"relaxation_and_ground_state": ["The learned potential PET-MAD, first guess at the structure, which DFT may not use (7 atoms): 9 s on 4 vCPUs (Intel Xeon).", "r²SCAN single point, 8 runs (7 atoms): from 10 s (240 k-points, light settings) to 23 s (240 k-points, spin-polarised, light settings) on 4 vCPUs (AMD EPYC), summing to 2.0 min.", "r²SCAN single point, 4 runs (14 atoms, spin-polarised, light settings): from 11 s (100 k-points) to 17 s (120 k-points) on 16 vCPUs (AMD EPYC), summing to 57 s.", "r²SCAN relaxation, 2 runs (7 atoms): 11 s (480 k-points, 5 steps) and 13 s (200 k-points, 7 steps) on 16 vCPUs (AMD EPYC).", "r²SCAN single point with band energies (7 atoms, 240 k-points, bands at 239 k-points): 12 s on 16 vCPUs (AMD EPYC).", "Together these used 33 vCPU-minutes."]}}